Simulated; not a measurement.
{"formula": "VSbSe4", "space_group": "C2/m", "property": "infrared spectrum", "method": {"name": "r²SCAN+U+rVV10 (U = 1 eV on V), from the harmonic vibrations at Γ and the Born charges, with those charges from Berry phases, and with the electronic permittivity in PBEsol+U (U = 2.4 eV on V)", "program": "dft", "known_error": "In our tests of r²SCAN on 200 measured infrared and Raman lines of 41 crystals, half of the frequencies were within 1.6% and nine in ten within 7%, soft ones worst, but no intensity was compared with a measurement; none of those tests was on a magnet or was in r²SCAN+U+rVV10."}, "notes": ["By symmetry, the optical modes are 4Ag + 2Bg, seen in Raman spectra alone; and 3Au + 6Bu, seen in infrared spectra alone.", "Only a few kinds of bond are examined in naming a mode's motion, so it may also stretch others.", "The magnetic order has less symmetry than the atoms, and the modes are averaged over its domains, so any splitting that it causes is left out.", "The lines are at their harmonic, transverse frequencies. Stability away from Γ wasn't calculated. Intensities are areas, averaged over directions and for a mole of the formula as it's written. A relative one has the largest as 100, and is null where symmetry forbids the line. Brackets give the direction of the field that is absorbed. Only the main shares of the kinetic energy are given.", "The remaining notes are on the crystal's structure and ground state.", "The ground state's two gaps alone don't show whether spin–orbit coupling has inverted the bands.", "r²SCAN+rVV10 can choose the wrong magnetic order, or give one to a crystal that really has none."], "caution": "Some of these results are doubtful; see the notes after them.", "structure": {"cell": {"a": 12.345, "b": 3.654, "c": 6.561, "beta": 98.95}, "sites": [["V", "2a", 0, 0, 0], ["Sb", "2d", 0, 0.5, 0.5], ["Se", "4i", 0.1262, 0, 0.3465], ["Se", "4i", 0.3808, 0, 0.1223]], "relaxed_in": "r²SCAN+rVV10", "starting_structure": "a calculated one from the Alexandria database"}, "values": {"infrared_active_lines": 9, "strongest_line_cm-1": null}, "ground_state": {"method": "r²SCAN+rVV10", "program": "dft", "energy_above_hull_meV_per_atom": 14, "magnetic_order": "antiferromagnetic"}, "notes_on_the_results": {"notes": ["In r²SCAN+rVV10 the gap is under 0.3 eV, so the crystal was relaxed again in r²SCAN+U+rVV10, with a U of 1 eV on V. These results are for that crystal, and the structure that is given is the one from which it began. The new cell is 0.6% larger, and its gap on the k-mesh is 0.38 eV. HSE06 gave no electronic permittivity. The response to a field didn't converge with the k-points of our usual mesh, and no finer one was run. So PBEsol stood in for HSE06, with a U of 2.4 eV on V. In our tests PBEsol+U's value was 8 to 34% above HSE06's in seven magnets, and 81% in one with a narrow gap, so it doesn't compare well with another crystal's in HSE06. In PBEsol+U the least direct gap is only 0.21 eV, under our limit of 0.3 eV, below which the response to a field may not be converged. The response to a field didn't converge with the k-points of our usual mesh, and a run on a finer one gave no result. The DFT code puts the error of ε∞ at 8.2. So the spectrum's numbers are only as calculated, and none but the number of lines counts as a value.", "The second strongest line, at 128 cm⁻¹, is 95% as strong as the strongest, so a small error could make them change places.", "The Born charges, as means over directions and each element's atoms, are 2.63 for V, 3.99 for Sb and −1.66 for Se. A line's dipole needn't follow from the mean Born charges, since their principal values run from 0.45 to 5.96 for V, from 1.42 to 5.40 for Sb and from −3.50 to −0.41 for Se.", "Spin–orbit coupling may invert the bands, and these values, which leave it out, could then be far off.", "The remaining notes are on the crystal's structure and ground state.", "Calculated moments can open a gap as narrow as this crystal's in one that is really a metal, as r²SCAN's do in TaSe₂, though a real gap may also be wider."]}, "run_times": {"this_property": ["r²SCAN+U+rVV10 single point, 5 runs (12 atoms, spin-polarised): from 9 s (36 k-points) to 49 s (192 k-points) on 16 vCPUs (Intel Xeon), summing to 94 s.", "r²SCAN+U+rVV10 single point, 2 runs (12 atoms, 3×3×3 k-mesh, spin-polarised, light settings): 19 to 24 s each on 4 vCPUs (Intel Xeon).", "r²SCAN+U+rVV10 search for the lowest filling of the orbitals, 2 runs (12 atoms, 8 k-points, spin-polarised, light settings): 36 to 39 s each on 4 vCPUs (Intel Xeon).", "r²SCAN+U+rVV10 relaxation, 2 runs (12 atoms, spin-polarised): 28 s (150 k-points, 3 steps) and 30 s (64 k-points, 8 steps) on 16 vCPUs (Intel Xeon).", "r²SCAN+U+rVV10 single point with band energies, 3 runs (12 atoms, 150 k-points, spin-polarised): from 26 s (bands at 15 k-points) to 83 s (bands at 246 k-points) on 16 vCPUs (Intel Xeon), summing to 2.5 min.", "r²SCAN+U+rVV10 finite-difference Γ-point phonons with their ground state (12 atoms, 150 k-points, spin-polarised): 35 min on 16 vCPUs (Intel Xeon).", "r²SCAN+U+rVV10 single point with Berry-phase polarisation, 19 runs (12 atoms, 150 k-points, spin-polarised): 21 to 87 s each on 16 vCPUs, summing to 20 min.", "HSE06 single point (12 atoms, 36 k-points, spin-polarised): 8.3 min on 16 vCPUs (Intel Xeon).", "HSE06 DFPT permittivity and Born charges with their ground state (12 atoms, 36 k-points, spin-polarised): 60 min on 32 vCPUs (Intel Xeon).", "PBEsol+U single point, 8 runs (12 atoms, spin-polarised): from 5 s (3×3×3 k-mesh, light settings) to 28 s (36 k-points) on 4 vCPUs, summing to 2.0 min.", "PBEsol+U single point (12 atoms, 150 k-points, spin-polarised): 22 s on 16 vCPUs (Intel Xeon).", "PBEsol+U search for the lowest filling of the orbitals, 2 runs (12 atoms, 8 k-points, spin-polarised, light settings): 4 to 9 s each on 4 vCPUs.", "PBEsol+U single point with band energies, 3 runs (12 atoms, 150 k-points, spin-polarised): from 10 s (bands at 22 k-points) to 26 s (bands at 246 k-points) on 16 vCPUs (AMD EPYC), summing to 47 s.", "PBEsol+U DFPT permittivity and Born charges with their ground state, 2 runs (12 atoms, spin-polarised): 18 min (150 k-points, 10×10×10 k-mesh for the field's response in a reduced basis) and 34 min (512 k-points) on 32 vCPUs (Intel Xeon).", "Together these used 78 vCPU-hours."]}}